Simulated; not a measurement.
{"formula": "Ni2PtZn", "space_group": "I4/mmm", "property": "orbital make-up of the electronic states", "method": {"name": "r²SCAN, with Löwdin's projections of the states", "program": "our DFT code", "known_error": "In our tests on 61 crystals, our DFT code and VASP agreed within 0.05 eV on a centre and 1 point on a share nine times in ten, but another choice of orbitals often changes a share by 10 to 60% of itself, and typically moves a centre by 0.1 eV, or by 0.3 for an early metal's d and 0.7 for a metal's p."}, "notes": ["Our DFT code projects the states on free atoms' orbitals, made orthogonal by Löwdin's method, and our own script averages over energy, so counts and shares are approximate.", "A shell's centre is the mean energy of the middle 80% of its filled states, over all its element's atoms, and its marks are the means around their 10% and 90% points. Its count includes its share of the bonds, so a formally empty shell has one too.", "In our tests against measurement (in arXiv:1505.05245 and arXiv:2007.11150), r²SCAN put the d states of Zn and Cd 1.6 to 3.2 eV too high.", "Energies are from the Fermi level, and states are counted down to −12 eV, or −17 for Zn 3d. A shell may have gaps between its marks, so its centre is a mean and needn't be a level. Weight in a distant band can pull a mark far out, and the centre too.", "Densities of states are of both spins, and are converged to about 5%, except beside narrow peaks and in dips. Those at the Fermi level are averaged over about 0.1 eV, so beside a steep edge they take in its tail.", "The rest of the states lies in shells that aren't named, such as most elements' outer s, or in no orbital, as between the atoms. Most metals' empty p shells aren't projected on, so their neighbours' counts and shares take in part of that weight.", "These states are calculated without spin–orbit coupling, which would split Pt 5d.", "The remaining notes are on the crystal's structure and ground state.", "r²SCAN can give a metal moments that are too large, or that the real one lacks, and can choose the wrong order."], "values": {"filled_shells": {"Ni 3d": {"electrons_per_atom": 8.9, "centre_eV": -1.88, "lower_mark_eV": -4.0, "upper_mark_eV": -0.7}, "Pt 5d": {"electrons_per_atom": 9.2, "centre_eV": -3.85, "lower_mark_eV": -6.0, "upper_mark_eV": -1.1}, "Zn 3d": {"electrons_per_atom": 10.0, "centre_eV": -7.49, "lower_mark_eV": -7.8, "upper_mark_eV": -6.5}}, "states_at_the_fermi_level_per_eV_per_atom": 0.92, "mean_states_per_eV_per_atom_in_ranges_from_the_fermi_level": {"−1.5 to 0 eV": 1.52, "−0.3 to 0 eV": 0.62, "0 to 0.3 eV": 1.1, "0 to 1.5 eV": 0.49}, "shares_at_the_fermi_level_percent": {"Ni 3d": 67, "Pt 5d": 19, "the rest": 13}, "states_at_the_fermi_level_per_eV_per_atom_of_its_element": {"Ni 3d": 1.23, "Pt 5d": 0.7, "Zn 3d": 0.015}}, "structure": {"cell": {"a": 3.697, "c": 7.262}, "sites": [["Ni", "4d", 0, 0.5, 0.25], ["Pt", "2a", 0, 0, 0], ["Zn", "2b", 0, 0, 0.5]], "relaxed_in": "r²SCAN", "starting_structure": "a calculated one from the Open Quantum Materials Database"}, "ground_state": {"method": "r²SCAN", "program": "our DFT code", "energy_above_hull_meV_per_atom": 100, "magnetic_order": "ferromagnetic"}, "notes_on_the_results": {"notes": ["Within 1.5 eV of the Fermi level the density of states, per eV and atom and averaged over about 0.1 eV, is highest (2.57) at −0.90 eV. It stays above half of that from −2.12 to −0.68 eV, which reaches beyond those 1.5 eV. Within 1.5 eV of the Fermi level it is lowest (0.30) at +0.95 eV."]}, "run_times": {"this_property": ["Our DFT code, r²SCAN single point with density of states (4 atoms, 11×11×11 k-mesh, 20×20×20 k-mesh for the density of states, spin-polarised): 22 s on 16 vCPUs (Intel Xeon)."]}}